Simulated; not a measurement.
{"formula": "Li4Ca2MgSi2N6", "space_group": "C2/m", "property": "band gap", "method": {"name": "HSE06, without phonons or spin–orbit coupling, but for the values that name the coupling", "program": "dft"}, "notes": ["HSE06's band edges were sought on its k-mesh, at points where the ground state's bands lie at or near their edges, and where its own levels pointed to a narrower gap. So a place that symmetry doesn't fix is usually taken from those bands, and is only rough.", "Coordinates of k are in the reciprocal axes of the conventional cell."], "structure": {"cell": {"a": 5.876, "b": 9.774, "c": 5.597, "beta": 94.88}, "sites": [["Li", "8j", 0.1611, 0.1711, 0.6244], ["Ca", "4g", 0, 0.3221, 0], ["Mg", "2a", 0, 0, 0], ["Si", "4i", 0.3213, 0, 0.3674], ["N", "4i", 0.378, 0, 0.6873], ["N", "8j", 0.1776, 0.1442, 0.2521]], "relaxed_in": "r²SCAN", "starting_structure": "a calculated one from the Materials Project"}, "values": {"band_gap_eV": 4.59, "gap_type": "indirect", "valence_top_at": "near k = (0.24, 1, 0.21)", "conduction_bottom_at": "zone-boundary point k = (0, 1, 0)", "least_direct_gap_eV": 4.63, "least_direct_gap_at": "zone-boundary point k = (0, 1, 0)", "band_gap_with_spin_orbit_eV": 4.59}, "ground_state": {"method": "r²SCAN", "program": "dft", "energy_above_hull_meV_per_atom": 0, "band_gap_eV": 3.8, "magnetic_order": "none"}, "notes_on_the_results": {"notes": ["Spin–orbit coupling doesn't change the gap in r²SCAN on this structure, and so is taken not to change HSE06's."], "on_the_method": {"known_error": "In our tests on crystals other than halides to which it gave 4 to 6 eV, HSE06 missed 14 measured band gaps by 0.4 eV on average, nearly always too narrow, and 28 edges of absorption by as much, either way."}}, "run_times": {"this_property": ["HSE06 single point with band energies (15 atoms, 36 k-points, bands at 6 k-points): 14 s on 16 vCPUs (AMD EPYC).", "r²SCAN+SOC single point with band energies (15 atoms, 60 k-points, with a search for the band edges over many further k-points): 13 s on 16 vCPUs (AMD EPYC).", "Together these used 7.2 vCPU-minutes.", "Of these, the runs added for a study of the band edges with spin–orbit coupling (methods run: r²SCAN+SOC) used 3.5 vCPU-minutes.", "A calculation may also rest on runs that weren't added for it."]}}